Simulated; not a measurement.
{"property": "formation energy and charge levels of a defect in a 2D semiconductor or insulator", "host": "monolayer GaS (GaSe type)", "formula": "GaS", "defect": "Cu on a site of Ga", "symbol": "Cu_Ga", "series": ["Atoms on a site of Ga, in monolayer GaS, with what is put in changing", "Monolayers with Cu on the site of a cation, with the host changing"], "method": "Plane-wave PAW DFT in our DFT code, on a free-standing monolayer that repeats only in its plane, with no symmetry and no vibrations. r²SCAN+rVV10 made 72 rough relaxations in a cell of 48 sites at one k-point, from different sites, remade bonds, random moves and net spins, and from the lowest neutral shapes among 120 relaxations in the learned potential PET-MAD and in another. r²SCAN+rVV10 relaxed the lowest few at each charge in the main cell of 144 sites at Γ, and HSE06, which has no dispersion here, relaxed the lowest few of those, and each charge's shape at the next. r²SCAN+rVV10 also tried HSE06's lowest. rev-vdW-DF2 relaxed only r²SCAN+rVV10's lowest, or failing that HSE06's. Each of these three functionals has its own lattice, which is held. Forces were brought under 0.025 eV/Å. The charges from −2 to +2 were tried. The screened hybrid is a single point on HSE06's structure. It is r²SCAN with a share of exact exchange that follows the sheet's calculated screening, from 15% at short range to 100% at long range. Spin–orbit coupling is only in the values that name it, which are single points with any moment along the normal. Each listed charge's lowest state in the main cell was tested by our DFT code's search for lower electronic states. A charged cell is corrected to a lone defect by our own form of the dielectric-slab correction (after Komsa and others, Phys. Rev. X 4, 031044), with r²SCAN+rVV10's static polarisabilities and the far atoms' potentials.", "lab_check_and_known_error": "This kind missed its lab check for levels, sites and ionisation energies, and passed it for the type of doping. The levels were measured by tunnelling in Mo and W dichalcogenides on substrates, while these sheets are free, and are themselves uncertain by 0.1 to 0.35 eV. With spin–orbit shifts added, HSE06's one-electron levels missed 21 measured depths by 0.30 eV on average (14% of the gap, against a mark of 10%), mostly by being shallower, and ordered 87% of clearly different pairs rightly. Its charge transition levels missed 12 by 0.29 eV (15%), the screened hybrid's by 0.27 (14%), and both ordered only 55% rightly. HSE06 had the measured type of doping in 24 of 26 cases, and the site, shape or spin in 10 of 14, some of them measured on thicker crystals, and two hosts' ionisation energies missed by 3% on average. Before doubtful measurements were set aside those were 25 of 29, 10 of 15 and, for three hosts, 6%. No formation energy was checked against a measurement. In r²SCAN+rVV10, and mostly in Mo and W dichalcogenides, a cell about twice as large moved formation energies and levels by 0.02 eV on average (under 1% of the mean energy or gap), though a shallow carrier's can move by 0.2. In that functional VASP repeated 49 formation energies to 0.02 eV on average (0.7% of their mean size), and 99 levels to under 0.01 eV (0.3% of the gap). In 59 cases from across this kind, a search with three times the starts found an HSE06 state that was over 0.1 eV lower (4% of a typical gap) at 10 of 195 charges, by up to 0.85 eV, though at none in a Mo or W dichalcogenide.", "definitions": "A defect counts as named while its guests stay near their sites and no other atom leaves its own by most of a bond. Other defects of the same atoms, such as swaps, weren't searched in full. Charge transition levels are thermodynamic, between the lowest shapes and spins found at each charge, and include the weakly screened energy of charging a sheet in vacuum. Of the band gaps, only the screened hybrid's and G₀W₀'s have that energy too, so a level just beyond another method's edge (a negative depth) can be inside a free sheet's gap. The screened hybrid's depths can be a few tenths of an eV too large, as its gap is mostly wider than G₀W₀'s and lacks spin–orbit coupling. A substrate or a dielectric would narrow the gap, and make donors and acceptors shallower. A carrier spreads over the cell if its mean weight on the outer half of the atoms is over 60% of that on all. A charge that is only such a carrier isn't counted, and a method that doesn't hold a charge has no value for its levels. A defect that is positive at mid-gap acts as a donor, and one that is negative as an acceptor, while a neutral one may still be a deep trap. There two charges are given where a level lies within 0.1 eV, and a neutral defect's spread carrier counts as given up. The screening length is 2π times the in-plane polarisability. One-electron levels are Kohn–Sham eigenvalues above that method's valence band, aligned by the far atoms with no charge correction. They're among the ten bands on either side of the last filled one, less those that spread over the cell. Without spin or spin–orbit coupling each holds two electrons. HSE06's solid reservoirs have r²SCAN+rVV10's cells, which are scaled to its own minimum unless they hold layers, chains or molecules. In a limit that is rich in one of the host's elements, the monolayer sets the other's, and no further compound is considered. A method in which the monolayer is unstable against its elements has no such limits. Heights count from the bent sheet, and nearest atoms are in Å from the defect's middle, with z along the normal. Moments are Hirshfeld's. A small v is a vacancy.", "notes": ["Cu_Ga(+2) is counted, in r²SCAN+rVV10 and the runs that start from it, with another shape. There: One S lies 1.59 Å inwards and 0.62 Å sideways from a site of S, with 3 Ga at 2.22, 2.45 and 2.72 Å and 1 Cu at 2.27 Å. One Cu lies 0.14 Å inwards and 0.21 Å sideways from a site of Ga, with 3 S at 2.19 and 2.27 (×2) Å and 1 Ga at 2.52 Å. Those two sites are 2.33 Å apart. Of the host's atoms, these have drawn apart: Ga–Ga from 2.44 to 3.55 Å. The sheet bends by 0.3 Å across the cell.", "Cu_Ga(0) is counted, in r²SCAN+rVV10 and the runs that start from it, with another shape. There: One Cu lies 0.21 Å outwards from a site of Ga, with 3 S at 2.20 Å and 1 Ga at 2.47 Å.", "In HSE06 the charge +1 is stable over less than 0.15 eV, which is within the method's error."], "host_values": {"lattice_constants_Å": {"HSE06": [3.598], "r²SCAN+rVV10": [3.577], "rev-vdW-DF2": [3.61]}, "bonds_in_HSE06_Å": {"Ga–S": [2.33], "Ga–Ga": [2.46]}, "band_gap_eV": {"HSE06": 3.24, "screened hybrid": 4.29, "r²SCAN+rVV10": 2.81, "rev-vdW-DF2": 2.43, "r²SCAN+rVV10 with spin–orbit coupling": 2.8, "G₀W₀ from r²SCAN, on HSE06's structure": 4.25}, "valence_band_from_the_vacuum_eV": {"HSE06": -6.78, "screened hybrid": -7.34, "r²SCAN+rVV10": -6.49, "rev-vdW-DF2": -6.45, "r²SCAN+rVV10 with spin–orbit coupling": -6.49}, "static_screening_length_in_r²SCAN+rVV10_Å": 32.8, "carriers_trapped_by_the_perfect_sheet": {"about": "In the same cells and methods, the sheet with no defect was searched for a pair of holes or of electrons that traps itself, from joined atoms and broken bonds, and in HSE06 for a single carrier, from a few distortions. A positive depth means that they are lower trapped than in the band, and a negative one that the state is metastable. No barrier to trapping was calculated, and none of this was checked against a measurement.", "states": [{"carriers": "two electrons", "structure_in_HSE06": "Of the host's atoms, these have drawn together: Ga–Ga from 4.36 to 2.71 Å. Of the host's atoms, these have drawn apart: Ga–S from 2.33 to 3.26 Å and Ga–S from 2.33 to 3.27 Å.", "transition": "(0/-2)", "below_the_conduction_band_eV": {"HSE06": -0.64, "screened hybrid": -0.13, "r²SCAN+rVV10": -0.77}}, {"carriers": "a hole", "structure_in_HSE06": "No bond is made or broken. The largest moment is 0.12 μB, on Ga.", "transition": "(+1/0)", "above_the_valence_band_eV": {"HSE06": -0.27, "screened hybrid": 0.25}}, {"carriers": "two holes", "structure_in_HSE06": "Of the host's atoms, these have drawn apart: Ga–Ga from 2.46 to 4.32 Å.", "transition": "(+2/0)", "above_the_valence_band_eV": {"HSE06": -0.43, "screened hybrid": 0.01, "r²SCAN+rVV10": -0.83}}]}, "formation_energy_eV_per_formula_unit": {"HSE06": -1.55, "r²SCAN+rVV10": -1.46, "rev-vdW-DF2": -1.28}}, "formation_energy_when_neutral_eV": {"caution": "Some of these results are doubtful; see the notes after them.", "from fcc Cu and solid Ga (Cmce)": {"HSE06": 1.84, "r²SCAN+rVV10": 1.89, "rev-vdW-DF2": 1.7}, "on the two limits": "They are lower bounds, since a guest's own compounds with the host's elements may form first, which can raise them by several eV.", "Ga-rich, with Cu from fcc Cu": {"HSE06": 1.84, "r²SCAN+rVV10": 1.89, "rev-vdW-DF2": 1.7}, "S-rich, with Cu from fcc Cu": {"HSE06": 0.29, "r²SCAN+rVV10": 0.43, "rev-vdW-DF2": 0.42}, "notes_on_the_results": {"caution": ["At the charge 0, r²SCAN+rVV10 has another shape or spin than HSE06, and rev-vdW-DF2 starts from that."]}}, "charge_with_the_Fermi_level_at_mid_gap": {"HSE06": "0", "screened hybrid": "0 or -1", "r²SCAN+rVV10": "0 or -1", "rev-vdW-DF2": "0"}, "charges_stable_within_the_gap": {"HSE06": [1, 0, -1, -2], "screened hybrid": [1, 0, -1, -2]}, "charge_transition_levels": [{"transition": "(+2/+1)", "from_the_vacuum_eV": {"HSE06": -7.49, "screened hybrid": -7.7, "r²SCAN+rVV10": -7.44, "rev-vdW-DF2": -7.42, "r²SCAN+rVV10 with spin–orbit coupling": -7.45}, "above_the_valence_band_eV": {"HSE06": -0.71, "screened hybrid": -0.37, "r²SCAN+rVV10": -0.95, "rev-vdW-DF2": -0.98, "r²SCAN+rVV10 with spin–orbit coupling": -0.95}, "below_the_conduction_band_eV": {"HSE06": 3.95, "screened hybrid": 4.66, "r²SCAN+rVV10": 3.76, "rev-vdW-DF2": 3.4, "r²SCAN+rVV10 with spin–orbit coupling": 3.76}, "notes_on_the_results": {"caution": ["In HSE06 and the screened hybrid the perfect sheet's own level for trapped holes is deeper than this one or within 0.2 eV of it, so in this step the defect holds them little better, if at all. At the charge +2, r²SCAN+rVV10 has another shape or spin than HSE06, and rev-vdW-DF2 starts from that."]}}, {"transition": "(+1/0)", "caution": "Some of these results are doubtful; see the notes after them.", "from_the_vacuum_eV": {"HSE06": -6.74, "screened hybrid": -6.76, "r²SCAN+rVV10": -6.81, "rev-vdW-DF2": -6.8, "r²SCAN+rVV10 with spin–orbit coupling": -6.81}, "above_the_valence_band_eV": {"HSE06": 0.04, "screened hybrid": 0.58, "r²SCAN+rVV10": -0.32, "rev-vdW-DF2": -0.35, "r²SCAN+rVV10 with spin–orbit coupling": -0.32}, "below_the_conduction_band_eV": {"HSE06": 3.2, "screened hybrid": 3.71, "r²SCAN+rVV10": 3.12, "rev-vdW-DF2": 2.78, "r²SCAN+rVV10 with spin–orbit coupling": 3.12}, "notes_on_the_results": {"caution": ["At the charge 0, r²SCAN+rVV10 has another shape or spin than HSE06, and rev-vdW-DF2 starts from that."]}}, {"transition": "(0/-1)", "caution": "Some of these results are doubtful; see the notes after them.", "from_the_vacuum_eV": {"HSE06": -5.04, "screened hybrid": -5.26, "r²SCAN+rVV10": -5.05, "rev-vdW-DF2": -5.11, "r²SCAN+rVV10 with spin–orbit coupling": -5.05}, "above_the_valence_band_eV": {"HSE06": 1.74, "screened hybrid": 2.07, "r²SCAN+rVV10": 1.44, "rev-vdW-DF2": 1.34, "r²SCAN+rVV10 with spin–orbit coupling": 1.44}, "below_the_conduction_band_eV": {"HSE06": 1.5, "screened hybrid": 2.22, "r²SCAN+rVV10": 1.36, "rev-vdW-DF2": 1.09, "r²SCAN+rVV10 with spin–orbit coupling": 1.36}, "notes_on_the_results": {"caution": ["At the charge 0, r²SCAN+rVV10 has another shape or spin than HSE06, and rev-vdW-DF2 starts from that."]}}, {"transition": "(-1/-2)", "from_the_vacuum_eV": {"HSE06": -3.92, "screened hybrid": -3.89, "r²SCAN+rVV10": -3.85, "rev-vdW-DF2": -4.06, "r²SCAN+rVV10 with spin–orbit coupling": -3.85}, "above_the_valence_band_eV": {"HSE06": 2.85, "screened hybrid": 3.45, "r²SCAN+rVV10": 2.64, "rev-vdW-DF2": 2.39, "r²SCAN+rVV10 with spin–orbit coupling": 2.64}, "below_the_conduction_band_eV": {"HSE06": 0.39, "screened hybrid": 0.84, "r²SCAN+rVV10": 0.17, "rev-vdW-DF2": 0.04, "r²SCAN+rVV10 with spin–orbit coupling": 0.16}}], "agreement_of_the_methods": "HSE06, r²SCAN+rVV10 and rev-vdW-DF2 agree on the sign of the formation energy from the elements, and span 0.19 eV, or 10% of the largest. HSE06, screened hybrid, r²SCAN+rVV10 and rev-vdW-DF2 agree on its charge at mid-gap, though a level lies close to there. From the vacuum, the 4 functionals' (+2/+1) levels span 0.28 eV, or 9% of HSE06's gap. From the vacuum, the 4 functionals' (+1/0) levels span 0.07 eV, or 2% of HSE06's gap. From the vacuum, the 4 functionals' (0/-1) levels span 0.22 eV, or 7% of HSE06's gap. From the vacuum, the 4 functionals' (-1/-2) levels span 0.21 eV, or 6% of HSE06's gap.", "states": [{"charge": 2, "method": "HSE06", "net_spin_μB": 0, "structure": "One S lies 1.21 Å inwards and 0.27 Å sideways from a site of S, with 2 Ga at 2.18 and 2.40 Å and 1 Cu at 2.25 Å. One Cu lies 0.63 Å outwards and 0.09 Å sideways from a site of Ga, with 3 S at 2.21, 2.23 and 2.25 Å. From it, that site's other neighbours are 1 Ga at 3.92 Å. Those two sites are 2.34 Å apart. Of the host's atoms, these have drawn apart: Ga–Ga from 2.46 to 4.01 Å. The sheet bends by 0.2 Å across the cell.", "Bader_charges_e": ["S -0.97", "Cu +0.46"], "one_electron_levels_in_the_gap_eV": {"HSE06": ["2.35: empty, 55% on Ga, 43% on S", "2.59: empty, 49% on Ga, 47% on S", "2.81: empty, 57% on Ga, 42% on S", "2.90: empty, 59% on Ga, 41% on S", "3.01: empty, 63% on Ga, 36% on S", "3.12: empty, 56% on Ga, 43% on S", "3.16: empty, 60% on Ga, 39% on S"], "r²SCAN+rVV10 with spin–orbit coupling": ["0.99 (×2): empty", "2.03 (×2): empty", "2.20 (×2): empty", "2.52 (×2): empty", "2.61 (×2): empty"]}, "charge_correction_eV": 3.21, "nearest_atoms": ["S -0.68 -0.22 0.97", "Cu 1.23 0.67 1.76", "Ga -2.41 0.65 1.97", "S 3.05 -0.49 2.19", "S 1.27 2.78 2.49", "Ga -0.56 -2.62 0.94", "Ga 1.33 0.57 -2.16", "Ga -2.27 0.54 -2.04", "S 1.19 -3.49 2.16", "Ga -0.44 3.76 1.43", "S -2.28 -3.53 2.19", "Ga 3.05 3.71 1.38", "Ga -0.51 -2.82 -1.49", "Ga 3.06 -2.51 1.15", "Ga 4.84 0.58 1.27"], "next_states_found": [{"higher_by_eV": {"HSE06": 0.49}, "net_spin_μB": 0, "structure": "One S lies 1.29 Å inwards and 0.62 Å sideways from a site of S, with 1 Cu at 2.26 Å and 3 Ga at 2.46 (×2) and 2.49 Å. One Cu lies 0.91 Å outwards and 0.41 Å sideways from a site of Ga, with 3 S at 2.17 (×2) and 2.26 Å. From it, that site's other neighbours are 1 Ga at 3.53 Å. Those two sites are 2.34 Å apart. The sheet bends by 0.3 Å across the cell."}]}, {"charge": 1, "method": "HSE06", "net_spin_μB": 1, "structure": "One S lies 1.01 Å from the sheet's middle plane, with 1 Cu at 2.24 Å and 3 Ga at 2.44 and 2.55 (×2) Å. One Cu lies 0.93 Å outwards and 0.43 Å sideways from a site of Ga, with 3 S at 2.17 (×2) and 2.24 Å. From it, that site's other neighbours are 1 Ga at 3.55 Å. A site of S is empty, and around it Ga–Ga is 3.88 Å, against 3.60 Å in the perfect sheet. Those two sites are 2.33 Å apart. The sheet bends by 0.3 Å across the cell.", "largest_moments_μB": ["Cu 0.42", "S 0.14", "S 0.10", "S 0.10"], "Bader_charges_e": ["S -0.90", "Cu +0.67"], "one_electron_levels_in_the_gap_eV": {"HSE06": ["2.95: up, empty, 54% on Ga, 44% on S", "0.64: down, empty, 46% on S, 40% on Cu, 15% on Ga", "2.98: down, empty, 54% on Ga, 44% on S"], "r²SCAN+rVV10 with spin–orbit coupling": ["0.18: empty", "2.47 (×2): empty"]}, "charge_correction_eV": 0.8, "nearest_atoms": ["S -0.34 -0.20 0.95", "Cu 1.26 0.73 2.23", "S 2.86 -0.71 2.53", "S 0.82 2.83 2.53", "Ga 0.59 0.34 -1.24", "Ga -0.80 -2.70 0.88", "Ga -2.74 0.66 0.88", "Ga 4.53 0.49 1.44", "Ga 2.69 3.68 1.44", "S -2.61 -3.51 2.11", "S -4.35 -0.50 2.11", "S 0.83 -3.63 2.22", "S -2.73 2.53 2.22", "S -1.02 -0.59 -2.55", "Ga -0.96 -2.72 -1.56", "Ga -2.84 0.53 -1.56"], "next_states_found": [{"higher_by_eV": {"HSE06": 0.18}, "net_spin_μB": 1, "structure": "One Cu lies 1.11 Å outwards and 0.31 Å sideways from a site of Ga, with 3 S at 2.18 (×2) and 2.22 Å. From it, that site's other neighbours are 1 Ga at 4.26 Å. The sheet bends by 0.2 Å across the cell."}, {"higher_by_eV": {"HSE06": 0.33}, "net_spin_μB": 1, "structure": "One Cu lies 0.25 Å outwards and 0.05 Å sideways from a site of Ga, with 3 S at 2.21 (×2) and 2.23 Å and 1 Ga at 2.69 Å."}]}, {"charge": 0, "method": "HSE06", "net_spin_μB": 0, "structure": "One S lies 1.22 Å inwards and 0.50 Å sideways from a site of S, with 1 Cu at 2.26 Å and 3 Ga at 2.43 Å. One Cu lies 0.86 Å outwards and 0.36 Å sideways from a site of Ga, with 3 S at 2.20 (×2) and 2.26 Å. From it, that site's other neighbours are 1 Ga at 3.40 Å. Those two sites are 2.34 Å apart. The sheet bends by 0.3 Å across the cell.", "Bader_charges_e": ["S -0.96", "Cu +0.45"], "one_electron_levels_in_the_gap_eV": {"HSE06": ["0.06: filled, 63% on S, 35% on Ga", "0.20: filled, 52% on S, 26% on Cu, 22% on Ga", "3.16: empty, 56% on Ga, 43% on S"], "r²SCAN+rVV10 with spin–orbit coupling": ["0.02 (×4): filled", "1.16 (×2): empty"]}, "nearest_atoms": ["S -0.41 -0.24 1.04", "Cu 1.26 0.73 2.21", "S 0.92 2.87 2.59", "S 2.94 -0.63 2.59", "Ga 0.60 0.35 -1.11", "Ga -0.76 -2.64 0.87", "Ga -2.67 0.67 0.87", "Ga 2.75 3.70 1.51", "Ga 4.58 0.53 1.51", "S -2.56 -3.49 2.10", "S -4.30 -0.48 2.10", "S 0.87 -3.57 2.24", "S -2.66 2.55 2.23", "S -0.97 -0.56 -2.51", "Ga -0.90 -2.71 -1.55", "Ga -2.80 0.58 -1.56"], "next_states_found": [{"higher_by_eV": {"HSE06": 0.06}, "net_spin_μB": 0, "structure": "One Cu lies 0.26 Å outwards from a site of Ga, with 3 S at 2.22 Å and 1 Ga at 2.76 Å."}]}, {"charge": -1, "method": "HSE06", "net_spin_μB": 1, "structure": "One Cu lies 0.20 Å outwards from a site of Ga, with 3 S at 2.29 Å and 1 Ga at 2.48 Å.", "largest_moments_μB": ["Ga 0.26", "Cu 0.25", "S 0.08", "S 0.08", "S 0.08", "S 0.06", "S 0.06"], "Bader_charges_e": ["Cu +0.36"], "one_electron_levels_in_the_gap_eV": {"HSE06": ["0.13 (×2): up, filled, 63% on S, 36% on Ga", "0.90: up, filled, 53% on S, 30% on Ga, 17% on Cu", "0.02: down, filled, 62% on S, 37% on Ga", "0.16 (×2): down, filled, 63% on S, 34% on Ga", "2.12: down, empty, 43% on S, 32% on Ga, 25% on Cu"], "r²SCAN+rVV10 with spin–orbit coupling": ["0.13 (×4): filled", "0.19: filled", "0.24: filled", "0.31: filled", "0.37: filled", "0.97: filled", "1.57: empty"]}, "charge_correction_eV": 0.78, "nearest_atoms": ["Cu 0.00 0.00 1.49", "Ga 0.00 0.00 -0.98", "S 0.00 2.14 2.30", "S 1.85 -1.07 2.30", "S -1.85 -1.07 2.30", "Ga -1.78 3.12 1.28", "Ga 1.81 -3.10 1.28", "Ga 3.59 -0.02 1.28", "Ga 1.78 3.12 1.28", "Ga -1.81 -3.10 1.28", "Ga -3.59 -0.02 1.28"]}, {"charge": -2, "method": "HSE06", "net_spin_μB": 0, "structure": "One Cu lies 0.14 Å outwards from a site of Ga, with 3 S at 2.35 Å and 1 Ga at 2.37 Å.", "Bader_charges_e": ["Cu +0.28"], "one_electron_levels_in_the_gap_eV": {"HSE06": ["0.08 (×2): filled, 61% on S, 37% on Ga", "0.12: filled, 61% on S, 38% on Ga", "0.23 (×2): filled, 62% on S, 35% on Ga", "0.48 (×2): filled, 47% on S, 42% on Cu, 10% on Ga", "1.29: filled, 46% on S, 29% on Ga, 25% on Cu"], "r²SCAN+rVV10 with spin–orbit coupling": ["0.11 (×2): filled", "0.17 (×4): filled", "0.28 (×4): filled", "0.88 (×2): filled", "0.93 (×2): filled", "1.43 (×2): filled"]}, "charge_correction_eV": 3.16, "nearest_atoms": ["Cu 0.00 0.00 1.42", "Ga 0.00 0.00 -0.95", "S 0.00 2.13 2.43", "S 1.84 -1.06 2.43", "S -1.84 -1.06 2.43", "Ga -1.71 3.06 1.28", "Ga 1.79 -3.01 1.27", "Ga 3.50 -0.05 1.27", "Ga 1.71 3.06 1.28", "Ga -1.79 -3.01 1.28", "Ga -3.50 -0.05 1.28"]}], "lowest_neutral_shapes_of_the_search": [{"method": "r²SCAN+rVV10, roughly, in the small cell", "above_the_lowest_eV": 0.0, "net_spin_μB": 0, "structure": "One Cu lies 0.20 Å outwards from a site of Ga, with 3 S at 2.20 Å and 1 Ga at 2.46 Å."}, {"method": "r²SCAN+rVV10, roughly, in the small cell", "above_the_lowest_eV": 0.24, "net_spin_μB": 0, "structure": "One S lies 1.18 Å inwards and 0.50 Å sideways from a site of S, with 1 Cu at 2.21 Å and 3 Ga at 2.42 (×2) and 2.44 Å. One Cu lies 0.77 Å outwards and 0.41 Å sideways from a site of Ga, with 3 S at 2.17 (×2) and 2.21 Å. From it, that site's other neighbours are 1 Ga at 3.25 Å. Those two sites are 2.33 Å apart. The sheet bends by 0.2 Å across the cell."}], "run_times": ["r²SCAN+rVV10 single point in our DFT code (48 atoms): 14 s on 4 vCPUs (AMD EPYC).", "r²SCAN+rVV10 rough relaxations of the search, up to eight in turn, in our DFT code, 16 runs (48 atoms): 24 to 665 s each on 4 vCPUs (AMD EPYC, Intel Xeon).", "relaxations with a learned potential, and not DFT (48 atoms): 6 s on one shared H100.", "relaxations with the learned potential PET-MAD, and not DFT (48 atoms): 87 s on 16 vCPUs (AMD EPYC).", "r²SCAN+rVV10 single point in our DFT code, 7 runs (144 atoms): 36 to 110 s each on 16 vCPUs (AMD EPYC).", "r²SCAN+rVV10 relaxation in our DFT code, 9 runs (144 atoms): 65 to 177 s each on 16 vCPUs (AMD EPYC).", "HSE06 single point in our DFT code (144 atoms): 14 s on one H200.", "HSE06 relaxation in our DFT code, 11 runs (144 atoms): 12 to 41 s each on one H200.", "HSE06 relaxation in our DFT code, 3 runs (144 atoms): 14 to 29 s each on one H100.", "HSE06 search for a lower electronic state in our DFT code, 4 runs (144 atoms): 35 to 47 s each on one H200.", "r²SCAN+rVV10 search for a lower electronic state in our DFT code, 6 runs (144 atoms): 149 to 489 s each on 16 vCPUs (AMD EPYC, AMD EPYC 9755).", "screened hybrid single point in our DFT code (144 atoms): 35 s on one H200.", "screened hybrid single point with a search for a lower electronic state in our DFT code, 5 runs (144 atoms): 45 to 116 s each on one H200.", "rev-vdW-DF2 single point in our DFT code (144 atoms): 43 s on 16 vCPUs (AMD EPYC).", "rev-vdW-DF2 relaxation with a search for a lower electronic state in our DFT code, 5 runs (144 atoms): 58 to 194 s each on 16 vCPUs (AMD EPYC).", "r²SCAN+rVV10 spin–orbit single point in our DFT code (144 atoms): 12 s on one H200.", "r²SCAN+rVV10 spin–orbit single point with a search for a lower electronic state in our DFT code, 4 runs (144 atoms): 19 to 34 s each on one H200.", "HSE06 search for a lower electronic state in our DFT code (144 atoms): 40 s on one H100.", "r²SCAN+rVV10 spin–orbit single point with a search for a lower electronic state in our DFT code (144 atoms): 40 s on one H100.", "HSE06 search for a lower electronic state in our DFT code, in which at least one calculation stopped for want of memory (144 atoms): 1,760 s on 16 vCPUs (AMD EPYC).", "HSE06 search for a lower electronic state in our DFT code (144 atoms): 1,325 s on 60 vCPUs (Intel Xeon)."]}